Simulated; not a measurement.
{"formula": "Cs2CaInSb2", "space_group": "Ibam", "property": "Bader charges", "method": {"name": "r²SCAN+rVV10, with Bader's analysis of the density", "program": "our DFT code", "known_error": "In our tests on over 100 crystals, our DFT code's and VASP's mean charges of an element differed by 0.01 e in the median, and by about 0.3 e at most, in perchlorates, where our DFT code's match a calculation with all the electrons."}, "notes": ["A Bader charge is not an oxidation state: in a salt it's usually smaller, and in an alloy it also counts how the atoms share the space.", "Our own script averages the atoms' charges, and gives any maximum of the density on a bond between two like atoms of a non-metal or metalloid to those atoms.", "Electrons between the atoms, as in an electride, count as an atom's unless the density has a maximum there.", "The values leave out spin–orbit coupling."], "structure": {"cell": {"a": 7.305, "b": 17.469, "c": 7.57}, "sites": [["Cs", "8j", 0.2397, 0.3219, 0], ["Ca", "4a", 0, 0, 0.25], ["In", "4b", 0.5, 0, 0.25], ["Sb", "8j", 0.2453, 0.5962, 0]], "relaxed_in": "r²SCAN+rVV10", "starting_structure": "a calculated one from the Alexandria database"}, "values": {"mean_charges_e": {"Cs": 0.68, "Ca": 1.35, "In": 0.21, "Sb": -1.46}, "mean_basin_volumes_Å3": {"Cs": 43.3, "Ca": 16.5, "In": 29.3, "Sb": 54.4}}, "ground_state": {"method": "r²SCAN+rVV10", "program": "our DFT code", "energy_above_hull_meV_per_atom": 64, "magnetic_order": "none"}, "run_times": {"this_property": ["Our DFT code, r²SCAN+rVV10 single point with Bader charges (12 atoms, 200 k-points): 26 s on 16 vCPUs (Intel Xeon)."]}}